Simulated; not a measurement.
{"formula": "RuO2", "space_group": "P4_2/mnm", "property": "relaxed structure and ground state", "method": {"name": "rev-vdW-DF2", "program": "VASP 6.6.1", "in_general": "The crystal is relaxed with density functional theory in VASP, a plane-wave PAW code, using rev-vdW-DF2, a nonlocal van der Waals functional, with spin. DFT starts from a learned potential's guess (PET-MAD or PET-OMat) where that lies near the starting structure, and from the starting structure too where the guess goes far. A few collinear magnetic orders are tried wherever a moment survives, and the relaxation keeps the starting symmetry unless such an order lowers it. All this is at 0 K, for perfectly ordered crystals, without zero-point energy, spin–orbit coupling or a Hubbard U. VASP gives the energies, forces and stresses, and our own optimiser moves the atoms and the cell, with the stress corrected for the finite cutoff."}, "values": {"volume_Å3_per_atom": 10.49, "density_g_per_cm3": 7.02, "formation_energy_eV_per_atom": -1.181, "band_gap_eV": 0.0, "magnetic_order": "none"}, "structure": {"cell": {"a": 4.493, "c": 3.118}, "sites": [["Ru", "2a", 0, 0, 0], ["O", "4f", 0.3059, 0.3059, 0]], "relaxed_in": "rev-vdW-DF2", "starting_structure": "a measured one from the Crystallography Open Database", "before_relaxation": {"space_group": "P4_2/mnm", "cell": {"a": 4.492, "c": 3.107}, "sites": [["Ru", "2a", 0, 0, 0], ["O", "4f", 0.3058, 0.3058, 0]]}}, "measured": ["Measured at an unlisted temperature: a = 4.492 Å and c = 3.107 Å (Baur and Khan, Acta Crystallographica B, 1971; COD 9007541). The relaxed volume is 0.4% larger. In the measured cell, the relaxed fractional coordinates put every atom within 0.01 Å of its measured place."], "notes_on_the_results": {"notes": ["Relaxed RuO₂: space group P4_2/mnm, 6 atoms in the primitive cell, 10.49 Å³ per atom, 7.02 g/cm³", "Neighbours: Ru has 6 O (2 at 1.94 and 4 at 1.99 Å) [RuO₆ octahedron, angles 77 to 103°]. O has 3 Ru (1 at 1.94 and 2 at 1.99 Å). The shortest Ru–Ru distance is 3.12 Å.", "Formation energy: −1.181 eV per atom, from hcp Ru (space group P6_3/mmc) and O₂ molecules.", "Magnetism: no moments. No lower state came from starting with parallel or opposed spins.", "Band gap (rev-vdW-DF2): none, so it is a metal. The density of states at the Fermi level, averaged over about 0.1 eV, is 0.57 per eV per atom."]}, "run_times": {"this_calculation": ["VASP, rev-vdW-DF2 single point, 9 runs: from 17 s (6 atoms, 192 k-points, light settings) to 1.9 min (12 atoms, 96 k-points, spin-polarised, light settings) on 16 vCPUs, summing to 8.3 min.", "The learned potential PET-OMat, finite-difference Hessian to precondition DFT's relaxation, 2 runs (6 atoms): 9 to 11 s each on 4 vCPUs (AMD EPYC).", "VASP, rev-vdW-DF2 relaxation, 2 runs (6 atoms, 3 steps): 66 s (300 k-points) and 1.8 min (700 k-points) on 16 vCPUs (AMD EPYC).", "VASP, rev-vdW-DF2 single point with band energies (6 atoms, 648 k-points, bands at 181 k-points): 90 s on 16 vCPUs (Intel Xeon).", "Together these used 3.4 vCPU-hours."]}}